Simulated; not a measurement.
{"formula": "Sc2ZrGaC", "space_group": "P4/mmm", "property": "electric field gradients and quadrupole couplings", "method": {"name": "r²SCAN", "program": "dft", "known_error": "In our tests on 74 crystals, 83 quadrupole couplings of various elements lay typically 10% from the measured ones, and within 25% four times in five, though small ones can be far off."}, "notes": ["The gradients are for atoms at rest. Vzz is the tensor's principal value of largest size. A coupling is the size of eQVzz/h, for the isotope's tabulated quadrupole moment Q (Stone, IAEA, INDC(NDS)-0833, 2021)."], "caution": "Some of these results are doubtful; see the notes after them.", "structure": {"cell": {"a": 4.441, "c": 4.524}, "sites": [["Sc", "2e", 0, 0.5, 0.5], ["Zr", "1a", 0, 0, 0], ["Ga", "1c", 0.5, 0.5, 0], ["C", "1b", 0, 0, 0.5]], "relaxed_in": "r²SCAN", "starting_structure": "a calculated one from the Alexandria database"}, "values": {"sites": {"Sc": {"Vzz_1e21_V_per_m2": -11.2, "asymmetry": 0.17, "isotope": "45Sc", "quadrupole_coupling_size_MHz": 59.3, "highest_NQR_line_MHz": 12.7}, "Zr": {"Vzz_1e21_V_per_m2": -27.1, "asymmetry": 0.0, "isotope": "91Zr", "quadrupole_coupling_size_MHz": 115, "highest_NQR_line_MHz": 34.6}, "Ga": {"Vzz_1e21_V_per_m2": 0.4, "asymmetry": 0.0, "Vzz_axis": "along c", "isotope": "69Ga", "quadrupole_coupling_size_MHz": 1.67, "highest_NQR_line_MHz": 0.834}, "C": {"Vzz_1e21_V_per_m2": -0.44, "asymmetry": 0.0}}}, "ground_state": {"method": "r²SCAN", "program": "dft", "energy_above_hull_meV_per_atom": 41, "magnetic_order": "none"}, "notes_on_the_results": {"notes": ["By Löwdin's projections, Ga's p orbital along the axis of Vzz holds 0.98 electrons, and the two across it 0.95 each on average. These counts move charge from anions to cations, so they compare only between sites with like neighbours, and to about 0.03 electron. In our tests an imbalance of under 0.2 electron followed the gradient poorly.", "At Sc, Zr and C, a coarser mesh of k-points may change the gradient by up to a quarter, or by 0.04 × 10²¹ V/m² where it is small."]}, "run_times": {"this_property": ["r²SCAN single point with electric field gradients, 2 runs (5 atoms): 14 s (1,960 k-points) and 25 s (4,356 k-points) on 4 vCPUs (AMD EPYC).", "r²SCAN single point (5 atoms, 972 k-points): 11 s on 4 vCPUs (AMD EPYC).", "Together these used 3.3 vCPU-minutes."]}}